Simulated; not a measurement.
{"formula": "Y2Pd2In", "space_group": "Immm", "property": "relaxed structure and formation energy", "method": {"name": "r²SCAN", "program": "dft", "known_error": "On alloys and other crystals with few anions or none in our tests, it missed measured formation enthalpies by 0.05 eV per atom and volumes by 1.5% on average. Its competing phases and elements may have used any of our builds. Put on one zero, their energies agreed within 0.13 meV per atom in nine of ten, but about one magnetic run in fifty ended in another state."}, "notes": ["A learned potential took the relaxation's first steps, and DFT finished it. No distortion of lower symmetry was looked for, except any that an order of spins or orbitals brings, so the crystal may be unstable against one.", "The hull is built from a list of measured and predicted phases of these elements, in the same method. Most of those were relaxed by a learned potential and then loosely by DFT, which in a few left the potential's cell as it was.", "In our tests the cohesive energies of 22 transition metals missed by 0.4 eV per atom on average, and a compound carries its elements' errors in proportion.", "The states at the Fermi level are averaged over about 0.1 eV.", "The formation energy is relative to hcp Y (ferromagnetic in r²SCAN, unlike the real metal; the moments lower that metal by about 40 meV per Y atom), fcc Pd (ferromagnetic in r²SCAN, unlike the real metal; the moments lower that metal by about 10 meV per Pd atom) and tetragonal In."], "structure": {"cell": {"a": 4.555, "b": 5.856, "c": 8.272}, "sites": [["Y", "4i", 0, 0, 0.2952], ["Pd", "4g", 0, 0.2732, 0], ["In", "2b", 0, 0.5, 0.5]], "relaxed_in": "r²SCAN", "before_relaxation": {"source": "a calculated one from the Alexandria database", "space_group": "Immm", "cell": {"a": 4.546, "b": 5.935, "c": 8.334}, "sites": [["Y", "4i", 0, 0, 0.2952], ["Pd", "4g", 0, 0.2747, 0], ["In", "2b", 0, 0.5, 0.5]]}}, "values": {"formation_energy_eV_per_atom": -0.875, "energy_above_hull_meV_per_atom": 47, "cohesive_energy_eV_per_atom": 4.64, "band_gap_eV": 0.0, "states_at_fermi_level_per_eV_per_atom": 0.58, "unenhanced_sommerfeld_coefficient_mJ_per_K2_per_mol_of_atoms": 1.37, "density_g_per_cm3": 7.61, "volume_Å3_per_atom": 22.06, "magnetic_order": "none", "dimensions_of_bonding": 3, "is_polar": false, "nearest_neighbours_Å": {"Pd–Pd": 2.66, "Pd–In": 2.78, "Y–Pd": 2.92}, "neighbours": {"Y": "6 Pd (2 at 2.92 and 4 at 3.13 Å), 4 In (2 at 3.34 and 2 at 3.38 Å) and 1 Y at 3.39 Å", "Pd": "2 Pd at 2.66 and 3.20 Å, 2 In at 2.78 Å and 6 Y (2 at 2.92 and 4 at 3.13 Å)", "In": "4 Pd at 2.78 Å and 8 Y (4 at 3.34 and 4 at 3.38 Å)"}, "lowest_mixture_of_other_formulas": [{"formula": "YPdIn", "space_group": "P-62m", "share_of_atoms": 0.6, "formation_energy_eV_per_atom": -0.903, "structure_is_from": "the Materials Project"}, {"formula": "YPd", "space_group": "Cmcm", "share_of_atoms": 0.4, "formation_energy_eV_per_atom": -0.921, "structure_is_from": "the Materials Project"}], "energy_above_that_mixture_meV_per_atom": 35}, "notes_on_the_results": {"notes": ["The crystal lies 47 meV per atom above another structure of this formula, one from the Materials Project in space group P4/mbm. That structure has a formation energy of −0.922 eV per atom and 22.0 Å³ per atom, and is listed with 10 atoms in its primitive cell. On its own mesh of k-points, that structure's gap is zero in r²SCAN. The Materials Project or the COD lists a sample in that space group.", "No lower state came from starting with parallel or opposed spins."]}, "run_times": {"relaxation_and_ground_state": ["The learned potential PET-MAD, first guess at the structure, which DFT may not use (5 atoms): 10 s on 4 vCPUs (AMD EPYC).", "r²SCAN single point, 10 runs: from 6 s (5 atoms, 360 k-points, light settings) to 26 s (10 atoms, 144 k-points, spin-polarised, light settings) on 4 vCPUs (Intel Xeon), summing to 2.4 min.", "r²SCAN single point, 2 runs (10 atoms, spin-polarised, light settings): 10 s (144 k-points) and 13 s (180 k-points) on 16 vCPUs (Intel Xeon).", "r²SCAN relaxation (5 atoms, 384 k-points, 6 steps): 19 s on 4 vCPUs (Intel Xeon).", "r²SCAN single point with band energies (5 atoms, 576 k-points, bands at 322 k-points): 26 s on 4 vCPUs (Intel Xeon).", "Together these used 20 vCPU-minutes."]}}